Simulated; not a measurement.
{"formula": "La3BiO3", "space_group": "C2/m", "property": "vacancy", "of": {"defect": "La vacancy", "site": ["La", "4i", 0.1285, 0, 0.9021], "charge": 0}, "method": {"name": "r²SCAN supercell, relaxed in a fixed cell", "program": "dft", "known_error": "In 25 pure metals the vacancy's energy was 0.3 eV from the measured one on average and up to 1.1 eV off, and five vacancies other than O's in compounds with a gap were 0.2 to 1.1 eV too low; no alloy or metallic compound was checked, and of magnetic compounds only two oxides, whose O vacancies were 0.3 and 0.9 eV too high."}, "notes": ["It is in a supercell of 70 atoms that repeats every 12.4 Å.", "In the compound the chemical potential of La is at most its element's, and wherever it is lower, the vacancy costs less by as much.", "Only the neutral defect was calculated, though in a crystal with a gap a charged one may cost less.", "An element's sites are numbered in the order in which the structure lists them.", "The values leave out spin–orbit coupling.", "The remaining notes are on the crystal's structure and ground state.", "With spin–orbit coupling a gap in r²SCAN is usually too narrow, so it needn't be nearer the real one than the gap without."], "caution": "Some of these results are doubtful; see the notes after them.", "values": {"formation_energy_with_its_atom_put_in_its_element_eV": 3.24, "the_same_with_no_atom_moved_eV": 6.21, "element_as": "double hcp La (space group P6_3/mmc)", "change_of_net_moment_muB": null}, "structure": {"cell": {"a": 13.943, "b": 4.163, "c": 12.409, "beta": 118.79}, "sites": [["La", "4i", 0.1207, 0, 0.4427], ["La", "4i", 0.1285, 0, 0.9021], ["La", "4i", 0.3492, 0, 0.7954], ["Bi", "4i", 0.3768, 0, 0.3171], ["O", "4i", 0.0631, 0, 0.2009], ["O", "4i", 0.3105, 0, 0.5898], ["O", "4i", 0.341, 0, 0.9888]], "relaxed_in": "r²SCAN", "starting_structure": "a guess, made by putting other elements into another crystal's structure, and relaxing or resizing it with learned potentials"}, "ground_state": {"method": "r²SCAN", "program": "dft", "energy_above_hull_meV_per_atom": 0, "magnetic_order": "none"}, "notes_on_the_results": {"notes": ["Of the sites that DFT relaxed, the cheapest is La2. In the unrelaxed cell, electrons or holes crowd the bands, for which our own rough estimate has taken 0.34 eV off. Without such corrections, relaxing gains 3.30 eV.", "Relaxing moves the nearest atoms: 4 O by 0.29 to 1.05 Å outwards. The distances that shorten by 0.4 Å or more, to under 3.6 Å, are 1 La–O from 3.83 to 2.46 Å, 1 La–O from 3.83 to 2.57 Å, 1 Bi–Bi from 4.16 to 3.35 Å, 1 O–O from 3.61 to 2.90 Å, 2 O–O from 3.61 to 3.02 Å, 1 O–O from 4.31 to 3.25 Å and 2 more, which may include new bonds.", "It has no moment in this cell, where both spins share an odd number of electrons equally, though a lone vacancy would have at least one unpaired. The crystal's gap in r²SCAN is 0.83 eV, and the vacancy leaves 2.0 empty states in it, about 0.3 eV above the valence band, and 1.0 holes in the valence band or near it. Electrons or holes crowd the band of so small a cell, and an estimate of that, 0.06 eV, has been taken off the energy.", "Many real oxides, nitrides and halides trap a hole on one or two anions beside a cation's vacancy, and a functional without exact exchange tends to spread it. So such a vacancy's empty levels may lie much deeper in the gap, and nothing here shows that it is a shallow acceptor.", "One La lies 7.3 Å away, about as far as the supercell reaches, yet its bond to one O, which is 5.1 Å from the defect, goes from 2.62 to 2.46 Å. So the distortion may be that of the defect and its copies together, and a lone one's may differ. A learned potential (PET-OMat) gave DFT its first guess. It also pushed the atoms around this vacancy to look for other minima, and the lowest that it reached in that way led DFT to a higher form. Five further starting structures for DFT, on one of the sites, had a new bond between two of the vacancy's anions, or one anion moved into the empty site. One of the first kind gave the lowest form, though those anions moved apart again. Such a starting structure might lower another site too. Also relaxed: La2 from its first guess, 0.03 eV higher (its largest move is O's 0.98 Å and its shortest new contact is La–O at 2.56 Å); La2 from a pushed guess, 0.06 eV higher (its largest move is O's 1.51 Å and its shortest new contact is La–O at 2.41 Å); La2 from a starting structure with bonded anions, 0.22 eV higher (its largest move is O's 0.87 Å and its shortest new contact is La–O at 2.71 Å); La2 from a starting structure with an anion in the empty site, 0.48 eV higher. Further sites were relaxed only with that potential, which puts La3 and La1 higher, though it can misrank them.", "The remaining notes are on the crystal's structure and ground state.", "At its size, the gap in r²SCAN is typically 20 to 40% too narrow, by our tests, and can be under half the real one."]}, "run_times": {"this_property": ["The learned potential PET-OMat, relaxations of a supercell with a vacancy (69 atoms, 3 defect positions): 54 s on 16 vCPUs (AMD EPYC).", "r²SCAN relaxation in a fixed cell, 9 runs (8 k-points): from 72 s (69 atoms, 9 steps) to 3.1 min (69 atoms, 16 steps) on 16 vCPUs (AMD EPYC), summing to 19 min.", "r²SCAN single point, 21 runs (69 atoms): from 33 s (8 k-points) to 2.2 min (3×3×3 k-mesh) on 16 vCPUs (AMD EPYC), summing to 27 min.", "r²SCAN single point (14 atoms, 40 k-points): 12 s on 4 vCPUs (AMD EPYC).", "Together these used 12 vCPU-hours.", "Its runs, timed or not, include those on the perfect crystal, but not any shared ones behind its element's energy."]}}